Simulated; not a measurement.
{"formula": "C4H2Cl2N4O2", "space_group": "C2/c", "property": "point defect", "of": {"defect": "H vacancy", "site": ["H", "8f", 0.0979, 0.0745, 0.0115]}, "method": {"name": "DD-RSH-CAM supercell at one k-point, with the atoms held where r²SCAN+rVV10 left them after a search in PBEsol, and corrected for its size", "program": "VASP 6.6.1, with our DFT code for the band gap and the permittivities, and pydefect 0.10.1 for the correction"}, "notes": ["Only the nearest neighbours are listed, so longer bonds may be left out.", "In our tests on nine oxides of Zn, Cd or main-group metals, DD-RSH-CAM's gap was always wider than the measured one, by 0.7 eV on average. So this gap may be too wide, and levels may lie nearer one edge or both than is given.", "The remaining notes are on the crystal's structure and ground state.", "In a crystal of molecules, the gap in r²SCAN+rVV10 was typically 35 to 45% narrower than by G₀W₀ in our tests."], "caution": "Some of these results are doubtful; see the notes after them.", "structure": {"cell": {"a": 17.511, "b": 6.495, "c": 13.884, "beta": 115.71}, "sites": [["C", "8f", 0.1128, 0.4314, 0.1173], ["C", "8f", 0.1426, 0.3839, 0.6735], ["C", "8f", 0.1639, 0.3381, 0.0718], ["C", "8f", 0.2523, 0.3869, 0.6317], ["H", "8f", 0.0979, 0.0745, 0.0115], ["H", "8f", 0.1874, 0.1211, 0.9858], ["O", "8f", 0.0212, 0.4501, 0.3926], ["O", "8f", 0.022, 0.1569, 0.0758], ["N", "8f", 0.0335, 0.3415, 0.1002], ["N", "8f", 0.148, 0.1618, 0.0195], ["N", "8f", 0.2132, 0.2932, 0.6827], ["N", "8f", 0.2334, 0.4405, 0.0784], ["Cl", "8f", 0.0934, 0.2628, 0.7404], ["Cl", "8f", 0.1593, 0.238, 0.3646]], "relaxed_in": "r²SCAN+rVV10", "starting_structure": "a measured one from the Crystallography Open Database"}, "values": {"host_band_gap_eV": 5.24, "stable_charges": [1, 0, -1], "transition_levels": [{"charges": "+1/0", "above_valence_band_eV": 2.64, "below_conduction_band_eV": 2.59}, {"charges": "0/-1", "above_valence_band_eV": 3.33, "below_conduction_band_eV": 1.9}]}, "ground_state": {"method": "r²SCAN+rVV10", "program": "our DFT code", "energy_above_hull_meV_per_atom": 369, "magnetic_order": "none"}, "notes_on_the_results": {"notes": ["Charges from +1 to −3 were calculated, in a supercell of 112 atoms whose images lie 9.3 Å apart. There, at one mean-value k-point, away from Γ, VASP relaxed ten defect structures with PBEsol, and then, with r²SCAN+rVV10, the best at each charge that the defect held. A relaxation stops, often at its first step in the second functional, once it is predicted to gain under 4 meV more in the first or 8 meV in the second, and that gain is counted. One that runs out of steps may have up to 50 meV left. The size correction (after Kumagai and Oba) uses a static permittivity of 2.9 to 4.5 by axis. Of two sites it is on the one that is lowest at a charge of −1, by 0.00 eV in PBEsol. Its other charges were started only there, and on another site its levels may differ.", "VASP then ran DD-RSH-CAM on three of the defect's structures and on the perfect cell, with the atoms held. Those are the states that were stable in r²SCAN or might become so, and the hybrid hasn't tested any other charge. The valence-band top is the perfect cell's highest level, moved by r²SCAN's step from its k-point to the true top, and the gap of 5.2 eV is DD-RSH-CAM's by our DFT code. DD-RSH-CAM's share of exact exchange falls from 100% at short range to 33% at long range, which is the inverse of the crystal's electronic permittivity, and is half way between at 0.4 Å.", "As the Fermi level rises through the gap, the defect's charge goes from +1 to 0, then −1. (+1/0) lies 2.64 eV above the valence-band top and 2.59 eV below the conduction-band bottom. (0/−1) lies 3.33 eV above the valence-band top and 1.90 eV below the conduction-band bottom.", "Counting from the valence-band top, the study from r²SCAN+rVV10's energies, in HSE06's gap of 3.5 eV, has (+1/0) at 1.94 eV; (0/−1) at 2.07 eV. That puts (+1/0) 1.56 eV and (0/−1) 1.43 eV below HSE06's conduction-band bottom.", "At a charge of −1, its nearest N (at first 1.01 Å away) moves about 0.15 Å inwards. At a charge of 0, with one unpaired electron and 41% of the atoms' spin on one N and one O, its nearest N (at first 1.01 Å away) moves about 0.05 Å inwards. At a charge of +1, one O atom nearby moves 1.7 Å, into the empty site, and then has 2 N at 1.37 to 1.47 Å, while one other O atom moves 1.4 Å towards the site, and 4 atoms have between them formed 1 H–N bond of 1.04 Å and 1 N–O bond of 1.37 Å.", "At a charge of +1, DD-RSH-CAM leaves a force of 2.1 eV/Å, net of any in the perfect cell, on an atom, so that state might gain up to some tenths of an eV by relaxing.", "The remaining notes are on the crystal's structure and ground state.", "Its volume ends 7% smaller than in the measured structure from which it began. The calculation leaves out thermal and zero-point expansion."], "on_the_method": {"known_error": "This sort of defect wasn't checked systematically, but donors' levels deeper than 0.1 eV were 0.4 eV from measured ones on average, and anion vacancies' 0.2 eV."}}, "run_times": {"this_property": ["Our DFT code, r²SCAN DFPT permittivity and Born charges with their ground state (56 atoms, 24 k-points, further k-points of its own for the field's response): 32 s on 16 vCPUs (Intel Xeon).", "Our DFT code, RPA@r²SCAN dielectric matrix at one q-point with its ground state (56 atoms, 3 k-points, 2,968 empty bands, 100 eV screening cutoff): 6.1 min on 16 vCPUs (Intel Xeon).", "Our DFT code, DD-RSH-CAM single point (56 atoms, 16 k-points): 5.1 min on 32 vCPUs (Intel Xeon).", "Our DFT code, DD-RSH-CAM's screened stand-in single point with band energies (56 atoms, 16 k-points, bands at 2 k-points): 3.4 min on 32 vCPUs (Intel Xeon).", "Our DFT code, r²SCAN single point, 2 runs (56 atoms): 17 s (24 k-points) and 31 s (72 k-points) on 16 vCPUs (Intel Xeon).", "Our DFT code, r²SCAN single point with band energies, 4 runs (56 atoms): from 8 s (24 k-points, bands at 10 k-points) to 28 s (24 k-points, bands at 52 k-points) on 16 vCPUs, summing to 70 s.", "Our DFT code, HSE06 single point with band energies (56 atoms, 16 k-points, bands at 2 k-points): 7.0 min on 32 vCPUs (AMD EPYC).", "Our DFT code, r²SCAN DFPT Γ-point phonons, permittivity and Born charges with their ground state (56 atoms, 24 k-points, further k-points of its own for the field's response): 4.6 min on 16 vCPUs (Intel Xeon).", "pydefect, finite-size charge corrections, 12 runs: 1 to 4 s each on 4 vCPUs, summing to 30 s.", "Its runs, timed or not, include those on the perfect crystal, and the semilocal search for the defect's structures."]}}